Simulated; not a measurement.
{"formula": "C6H16N4O6", "space_group": "P2_1/c", "property": "Bader charges", "method": {"name": "r²SCAN+rVV10, with Bader's analysis of the density", "program": "our DFT code", "known_error": "In our tests on over 100 crystals, our DFT code's and VASP's mean charges of an element differed by 0.01 e in the median, and by about 0.3 e at most, in perchlorates, where our DFT code's match a calculation with all the electrons."}, "notes": ["Sites are numbered by element in the order of the structure's list, and are given only where an element's atoms differ by 0.05 e or more.", "A Bader charge is not an oxidation state: in a salt it's usually smaller, and in an alloy it also counts how the atoms share the space.", "Our own script averages the atoms' charges, and gives any maximum of the density on a bond between two like atoms of a non-metal or metalloid to those atoms.", "The remaining notes are on the crystal's structure and ground state.", "In a crystal of molecules, the gap in r²SCAN+rVV10 was typically 35 to 45% narrower than by G₀W₀ in our tests."], "values": {"mean_charges_e": {"C": 0.18, "H": 0.18, "O": -0.58, "N": -0.12}, "charges_of_unlike_sites_e": {"C1": 0.3, "C2": 0.27, "C3": -0.01, "H1": 0.51, "H2": 0.51, "H3": 0.08, "H4": 0.1, "H5": 0.05, "H6": 0.1, "H7": 0.03, "H8": 0.06, "O1": -0.63, "O2": -0.56, "O3": -0.57, "N1": -1.12, "N2": 0.88}, "mean_basin_volumes_Å3": {"C": 8.0, "H": 5.0, "O": 15.0, "N": 7.7}}, "structure": {"cell": {"a": 6.938, "b": 9.831, "c": 8.209, "beta": 117.59}, "sites": [["C", "4e", 0.145, 0.1177, 0.0353], ["C", "4e", 0.219, 0.5115, 0.6486], ["C", "4e", 0.3307, 0.1853, 0.018], ["H", "4e", 0.0311, 0.0224, 0.7807], ["H", "4e", 0.0889, 0.6742, 0.7236], ["H", "4e", 0.071, 0.188, 0.0932], ["H", "4e", 0.2924, 0.5823, 0.591], ["H", "4e", 0.2723, 0.2271, 0.4269], ["H", "4e", 0.3367, 0.4881, 0.7901], ["H", "4e", 0.4088, 0.1143, 0.9648], ["H", "4e", 0.45, 0.2228, 0.1518], ["O", "4e", 0.1373, 0.6349, 0.2336], ["O", "4e", 0.2358, 0.0333, 0.618], ["O", "4e", 0.2614, 0.674, 0.0386], ["N", "4e", 0.0328, 0.5837, 0.6528], ["N", "4e", 0.2119, 0.5911, 0.1279]], "relaxed_in": "r²SCAN+rVV10", "starting_structure": "a measured one from the Crystallography Open Database"}, "ground_state": {"method": "r²SCAN+rVV10", "program": "our DFT code", "energy_above_hull_meV_per_atom": 377, "magnetic_order": "none"}, "notes_on_the_results": {"notes": ["The remaining notes are on the crystal's structure and ground state.", "Its volume ends 6% smaller than in the measured structure from which it began. The calculation leaves out thermal and zero-point expansion."]}, "run_times": {"this_property": ["Our DFT code, r²SCAN+rVV10 single point with Bader charges (64 atoms, 90 k-points): 38 s on 16 vCPUs (Intel Xeon)."]}}